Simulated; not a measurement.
{"formula": "PbGd2I2", "space_group": "P-3m1", "property": "magnetic ground state among collinear orders", "method": {"name": "r²SCAN+rVV10", "program": "dft", "known_error": "On compounds whose moments are Gd's in our tests, it told rightly whether a magnet has a net moment or is an antiferromagnet in 74 of 88, and gave a net moment to 14 of the 68 antiferromagnets. Its competing phases and elements may have used any of our builds. Put on one zero, their energies agreed within 0.13 meV per atom in nine of ten, but about one magnetic run in fifty ended in another state."}, "notes": ["The moments are spins alone, and a site's is that within a sphere whose radius is about 0.4 of its atom's shortest bond.", "The values with spin–orbit coupling rest on a further run, with no atom moved and the spins started along c. All the others leave it out.", "Without spin–orbit coupling, the gap in r²SCAN+rVV10 of a compound of Pb, Bi or Po can be far wider than the real one, as it is in PbTe and Bi₂Te₃.", "With spin–orbit coupling a gap in r²SCAN+rVV10 is usually too narrow, so it needn't be nearer the real one than the gap without."], "caution": "Some of these results are doubtful; see the notes after them.", "values": {"magnetic_order": "antiferromagnetic", "kind_of_order_is_decided_in_this_method": true, "net_moment_μB_per_formula_unit": 0.0, "site_moments_μB": {"Gd": [7.1, -7.1]}, "with_spin_orbit": {"sizes_of_spin_moments_μB": {"Gd": 7.08}}, "without_it_on_the_same_k_points": {"sizes_of_spin_moments_μB": {"Gd": 7.1}}, "list_of_orders": [{"order": "the ground state's order (spins opposed in all of the Gd–Gd pairs at 4.30 Å and all at 7.69 Å)", "energy_meV_per_magnetic_atom": -19.5}, {"order": "spins opposed in all of the Gd–Gd pairs at 4.30 Å and none at 7.69 Å", "energy_meV_per_magnetic_atom": -19.4}, {"order": "spins opposed in 1/3 of the Gd–Gd pairs at 4.30 Å and 1/3 at 7.69 Å", "energy_meV_per_magnetic_atom": -19.0}, {"order": "spins opposed in 1/3 of the Gd–Gd pairs at 4.30 Å and 2/3 at 7.69 Å", "energy_meV_per_magnetic_atom": -18.9}, {"order": "parallel spins", "energy_meV_per_magnetic_atom": 0}]}, "structure": {"cell": {"a": 4.425, "c": 10.723}, "sites": [["Pb", "1a", 0, 0, 0], ["Gd", "2d", "1/3", "2/3", 0.1612], ["I", "2d", "1/3", "2/3", 0.6595]], "relaxed_in": "r²SCAN+rVV10", "starting_structure": "a calculated one from the Alexandria database"}, "ground_state": {"method": "r²SCAN+rVV10", "program": "dft", "energy_above_hull_meV_per_atom": 0}, "notes_on_the_results": {"notes": ["By their coarse meshes of k-points, the list's energies can be several meV off.", "Spins are opposed in all of the Gd–Gd pairs at 4.30 Å and in none at 4.42 Å. The spins form alternating (001) layers, 3.5 to 7.3 Å apart.", "This is the lowest state found from eight collinear starts. The list's distances and energies, per Gd, are from rougher runs with fewer k-points, on the structure relaxed from parallel spins. With the two compared states relaxed and with the full k-points, this state lies 18.7 meV per Gd below parallel spins. The list leaves out further states, from −9.5 up."]}}